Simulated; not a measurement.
{"formula": "CuInTeS", "space_group": "Cc", "property": "band gap", "method": {"name": "HSE06, without phonons or spin–orbit coupling, but for the values that name the coupling", "program": "dft", "known_error": "In our tests on 80 compounds of Cu or Ag, HSE06 missed the measured gap by 0.35 eV on average, and was usually too narrow."}, "notes": ["The change that spin–orbit coupling makes to the gap is from HSE06 made self-consistent with it.", "The remaining notes are on the crystal's structure and ground state.", "The ground state's two gaps alone don't show whether spin–orbit coupling has inverted the bands."], "structure": {"cell": {"a": 8.259, "b": 8.259, "c": 7.166, "beta": 125.06}, "sites": [["Cu", "4a", 0, 0.0969, 0], ["In", "4a", 0.0433, 0.3608, 0.5006], ["Te", "4a", 0.379, 0.1436, 0.2489], ["S", "4a", 0.4136, 0.3881, 0.7515]], "relaxed_in": "r²SCAN+rVV10", "starting_structure": "a calculated one from the Open Quantum Materials Database"}, "values": {"band_gap_eV": 1.09, "gap_type": "direct", "valence_top_at": "Γ", "conduction_bottom_at": "Γ", "least_direct_gap_eV": 1.09, "band_gap_with_spin_orbit_eV": 0.98, "gap_type_with_spin_orbit": "indirect, but nearly direct", "least_direct_gap_with_spin_orbit_eV": 0.99}, "ground_state": {"method": "r²SCAN+rVV10", "program": "dft", "energy_above_hull_meV_per_atom": 23, "band_gap_eV": 0.47, "band_gap_with_spin_orbit_eV": 0.4, "magnetic_order": "none"}, "run_times": {"this_property": ["HSE06 single point with band energies, 2 runs (8 atoms, bands at 1 k-point): 67 s (45 k-points) and 2.0 min (75 k-points) on 16 vCPUs (AMD EPYC).", "HSE06+SOC single point with band energies (8 atoms, 45 k-points, bands at 1 k-point): 7.7 min on 16 vCPUs (Intel Xeon).", "Together these used 2.9 vCPU-hours."]}}